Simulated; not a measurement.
{"material": "amorphous Y₂O₃", "defect": "Co in place of Y", "method": "These results are calculated by density functional theory, in the hybrid HSE06 unless a key names another functional. The film is modelled by 6 periodic cells, with no surface, which were chosen from 12 for a low energy and a wide gap. First the learned potential PET-MAD-S 1.6 quenched them from the melt at about 600 K/ps, with springs to keep hot anions from pairing. r²SCAN then aged each by keeping whichever of over 100 local disturbances lowered it, and r²SCAN+rVV10 relaxed it to zero stress. Plain r²SCAN then relaxed its atoms once more. Each site is a random Y atom of a cell. The film only relaxes about the defect, and isn't melted or annealed with it, so an impurity that was there during growth may be bonded otherwise. Our plane-wave PAW DFT code relaxed each charge at fixed volume and spin, first in r²SCAN (500 eV) from distorted starts and from the neighbouring charges' structures, and then in HSE06 (450 eV) from the best of those, at the k-point (¼, ¼, ¼), with Γ too for the band edges. Spin–orbit coupling and zero-point motion are left out. Charged cells have Kumagai and Oba's correction, and vertical levels that of Gake et al., both in our own code, with the film's dielectric constants from perturbation theory in r²SCAN, at Γ in one to three of its cells.", "known_error": "In our tests, mostly on vacancies, H and main-group guests in oxides and nitrides, a site's thermodynamic level in HSE06 moved by 0.05 eV in VASP at the same structures (root mean square), by 0.2 in a cell four times as large, and by 0.2 with 60% more starts, which moved a mean of six sites by 0.1. Most hardly moved, and a few by 1 eV or more. Those starts moved HSE06's vertical levels by 0.4 eV, and formation energies in both HSE06 and r²SCAN by 0.2, apart from two sites in Si₃N₄. Where we compared them, HSE06's gaps of such cells lay from about 1.5 eV under measured ones (SiO₂ and AlN) to about 1 over (Nb₂O₅), so whether a level near an edge is in a real film's gap isn't settled.", "check_against_measurements": "In HSE06, eleven vertical levels in amorphous oxides were 0.9 eV from measured absorption, photoemission and detrapping energies (root mean square), which misses our bar of 0.6, though an absorption also has the attraction that these leave out. The error in a change was 1.2 eV, against 2.1 for predicting none. HSE06's thermodynamic levels in two silicate glasses failed against redox potentials in melts: under 80% of pairs were in order, and changes were worse than predicting none. A melt compensates each charge and these cells don't, and the errors follow the defect's charge, by about 1 eV for each unit.", "definitions": "A level is the Fermi level at which two relaxed charges are equal in energy, whatever barrier lies between them. A vertical level keeps the atoms of its first charge, and has no attraction between electron and hole. Each method's edges are its own highest filled and lowest empty levels of the same cell with nothing added. They can be tail states, and they and the film's own traps can lie on the miscoordinated atoms that a fast quench leaves. U is the level at which a charge gains an electron less that at which it loses one. It is given only at sites where every carrier is on or beside the defect, and the spin on the Co changes in both steps with no bond between anions made or broken, so its mean needn't be the difference of the mean levels. A carrier counts as spread if under about half of it lies in a sphere of 15 atoms' volume. So small a cell can't hold a shallow, hydrogen-like state. A state with no unpaired electron is spin-restricted. Each method has its own state of each charge, which is the lowest that it found, except that one with a spread carrier has to be 0.7 eV lower to count, and one with a carrier trapped elsewhere 0.5 eV. Charges that weren't tried can be lower, as the film itself can trap further carriers. A bond is any contact within 0.45 Å of the covalent radii's sum that no third atom bridges at over 80°. Formation energies have the Fermi level at the method's own valence edge, and exchange atoms with fcc Co and hcp Y. They leave out what the glass itself gained, where undoing the defect shows a gain. If the Co held all the change, its formal valence would be the charge plus 3. An atom's spin or share is that in its Voronoi cell.", "charges_tried": ["+1", "0", "−1", "−2"], "site": "5 of 6", "place_angstrom": [0.1, 7.53, 6.05], "bonds_of_the_Y_that_was_there_in_r2scan": "O at 2.15, O at 2.16, O at 2.24, O at 2.27, O at 2.40 Å", "the_host_cells_atoms_by_number_of_bonds_in_r2scan": {"O": {"3": 5, "4": 52, "5": 5, "6": 1}, "Y": {"5": 7, "6": 26, "7": 9}}, "structure_before_relaxing_made_from_the_r2scan_host": {"lattice_angstrom": [[11.606, -0.071, -0.115], [-0.07, 11.748, 0.019], [-0.113, 0.019, 11.492]], "positions_angstrom": {"O1": [10.02, 11.46, 0.29], "O2": [5.83, 6.68, 4.53], "O3": [5.12, 6.99, 0.14], "O4": [5.86, 2.16, 5.34], "O5": [7.75, 8.79, 0.05], "O6": [5.95, 8.96, 6.65], "O7": [10.16, 11.5, 8.87], "O8": [7.33, 9.49, 8.81], "O9": [3.07, 3.75, 8.38], "O10": [5.1, 6.6, 9.06], "O11": [9.35, 2.87, 2.49], "O12": [8.07, 8.99, 4.51], "O13": [7.64, 5.45, 11.16], "O14": [9.3, 3.18, 8.11], "O15": [1.24, 4.76, 2.59], "O16": [7.51, 0.63, 9.1], "O17": [7.93, 6.79, 2.24], "O18": [1.16, 11.25, 11.47], "O19": [6.03, 9.17, 2.44], "O20": [0.23, 3.73, 6.17], "O21": [3.71, 4.1, 11.32], "O22": [0.75, 6.33, 7.71], "O23": [4.55, 1.02, 8.85], "O24": [3.56, 6.6, 2.32], "O25": [1.36, 7.39, 4.32], "O26": [1.28, 2.33, 0.4], "O27": [5.48, 4.69, 6.63], "O28": [10.47, 6.17, 4.54], "O29": [8.05, 6.95, 6.63], "O30": [3.5, 7.1, 6.79], "O31": [1.9, 6.81, 10.3], "O32": [2.93, 2.12, 5.91], "O33": [4.46, 9.83, 8.83], "O34": [0.55, 2.98, 9.22], "O35": [1.55, 0.53, 8.9], "O36": [5.76, 4.65, 2.21], "O37": [11.71, 2.28, 3.41], "O38": [7.71, 11.38, 6.36], "O39": [3.32, 11.13, 2.91], "O40": [9.93, 2.49, 11.21], "O41": [8.01, 4.54, 4.17], "O42": [1.34, 8.44, 1.75], "O43": [7.36, 2.76, 0.34], "O44": [10.38, 8.77, 10.64], "O45": [3.64, 4.59, 4.29], "O46": [10.52, 8.72, 7.36], "O47": [6.99, 11.58, 0.38], "O48": [9.33, 1.84, 5.33], "O49": [1.23, 9.65, 5.9], "O50": [4.47, 11.13, 6.07], "O51": [4.02, 9.57, 11.51], "O52": [10.23, 5.37, 1.35], "O53": [5.89, 11.7, 3.49], "O54": [3.1, 2.28, 2.96], "O55": [11.45, 0.51, 6.31], "O56": [3.75, 8.88, 4.64], "O57": [10.14, 8.36, 1.98], "O58": [1.7, 9.36, 8.74], "O59": [6.21, 3.4, 9.33], "O60": [-1.37, 5.92, 9.82], "O61": [0.49, 11.15, 2.89], "O62": [3.98, 0.79, 0.1], "O63": [8.89, 11.62, 3.09], "Y64": [11.05, 4.48, 8.16], "Y65": [1.29, 2.04, 7.31], "Y66": [5.9, 6.76, 6.98], "Y67": [10.87, 0.44, 4.15], "Y68": [3.0, 7.7, 0.5], "Y69": [3.5, 4.34, 1.99], "Y70": [5.75, 9.66, 4.62], "Y71": [9.14, 1.1, 7.5], "Y72": [5.92, 11.11, 7.82], "Y73": [2.93, 10.94, 10.0], "Y74": [8.73, 1.19, 1.16], "Y75": [2.66, 2.59, 10.25], "Y76": [5.09, 10.95, 1.5], "Y77": [8.31, 9.07, 6.86], "Y78": [11.31, 3.44, 1.38], "Y79": [1.81, 3.44, 4.46], "Y80": [5.71, 8.55, 10.22], "Y81": [5.97, 1.46, 10.52], "Y82": [1.9, 9.57, 3.72], "Y83": [8.55, 10.51, 10.28], "Y84": [10.03, 3.69, 4.56], "Y85": [9.22, 7.06, 0.11], "Y86": [4.16, 0.9, 4.5], "Y87": [3.44, 6.72, 4.57], "Y88": [11.41, 0.99, 10.36], "Y89": [11.44, 9.84, 0.88], "Y90": [5.53, 5.09, 10.64], "Y91": [0.03, 6.72, 2.7], "Y92": [8.31, 6.74, 4.47], "Y93": [8.25, 9.46, 2.32], "Y94": [2.88, 5.96, 8.52], "Y95": [5.84, 4.29, 4.56], "Y96": [0.21, 10.6, 7.73], "Y97": [4.86, 2.85, 7.46], "Y98": [8.44, 3.7, 10.05], "Y99": [5.78, 7.0, 2.2], "Y100": [7.98, 4.49, 1.81], "Y101": [2.11, 0.73, 1.7], "Y102": [7.55, 0.89, 4.58], "Y103": [3.33, 9.3, 6.91], "Y104": [0.04, 7.68, 9.42], "Co105": [0.1, 7.53, 6.05]}}, "gap_in_hse06_ev": 5.01, "gap_in_r2scan_ev": 3.98, "levels": [{"charges": "+1/0", "above_valence_edge_in_hse06_ev": 0.32, "below_conduction_edge_in_hse06_ev": 4.69, "above_valence_edge_in_r2scan_ev": 0.19}, {"charges": "0/−1", "above_valence_edge_in_hse06_ev": 1.66, "below_conduction_edge_in_hse06_ev": 3.35, "above_valence_edge_in_r2scan_ev": 1.26}, {"charges": "−1/−2", "above_valence_edge_in_hse06_ev": 4.22, "below_conduction_edge_in_hse06_ev": 0.79, "above_valence_edge_in_r2scan_ev": 3.14}], "vertical_levels": [{"from_charge": "+1", "to_charge": "0", "above_valence_edge_in_hse06_ev": 1.46, "below_conduction_edge_in_hse06_ev": 3.55}, {"from_charge": "0", "to_charge": "−1", "above_valence_edge_in_hse06_ev": 2.88, "below_conduction_edge_in_hse06_ev": 2.13}, {"from_charge": "−1", "to_charge": "0", "above_valence_edge_in_hse06_ev": 0.44, "below_conduction_edge_in_hse06_ev": 4.57}, {"from_charge": "−2", "to_charge": "−1", "above_valence_edge_in_hse06_ev": 2.67, "below_conduction_edge_in_hse06_ev": 2.34}], "u_by_charge_in_hse06_ev": {"0": 1.34, "−1": 2.57}, "states_in_hse06": [{"charge": "+1", "unpaired_electrons": 5, "carriers": "on or beside the defect", "lowest_of_the_charges_tried_at_fermi_levels": "below 0.32 eV", "formation_energy_in_r2scan_ev": 6.52, "correction_included_in_hse06_ev": 0.03, "bonds_of_the_added_Co": "O at 1.79, O at 1.80, O at 1.80, O at 1.84 Å", "atoms_with_most_spin": [{"atom": "Co105", "spin": 3.32}, {"atom": "O46", "spin": 0.42, "from_the_added_atom_angstrom": 1.8, "bonds": "Co at 1.80, Y at 2.33, Y at 2.44, Y at 2.96 Å"}, {"atom": "O22", "spin": 0.41, "from_the_added_atom_angstrom": 1.8, "bonds": "Co at 1.79, Y at 2.33, Y at 2.43, Y at 2.58 Å"}, {"atom": "O25", "spin": 0.4, "from_the_added_atom_angstrom": 1.8, "bonds": "Co at 1.80, Y at 2.41, Y at 2.42, Y at 2.47 Å"}], "other_minima": [{"uncorrected_energy_over_this_in_hse06_ev": 0.3, "unpaired_electrons": 3}], "unpaired_electrons_tried_in_either_method": [1, 3, 5], "starts": {"HSE06": 2, "r²SCAN": 21}, "largest_force_ev_per_angstrom": 0.039, "relaxed_positions_of_atoms_that_moved_over_0.15_angstrom": {"O7": [10.13, 11.27, 8.86], "O9": [3.5, 4.28, 8.78], "O10": [5.09, 6.82, 9.03], "O11": [9.5, 2.93, 2.47], "O14": [9.48, 2.95, 8.17], "O15": [1.11, 4.83, 2.86], "O16": [7.39, 0.54, 9.14], "O20": [0.23, 3.37, 6.08], "O21": [4.11, 3.86, 11.51], "O22": [0.62, 6.15, 7.39], "O23": [4.23, 1.37, 9.07], "O25": [1.11, 7.57, 4.79], "O27": [5.7, 4.71, 6.69], "O28": [10.47, 6.11, 4.76], "O30": [3.62, 7.14, 6.7], "O31": [1.81, 6.7, 10.44], "O34": [0.86, 2.64, 8.99], "O35": [1.46, 0.01, 8.79], "O36": [5.82, 4.63, 2.36], "O37": [11.95, 2.05, 3.22], "O40": [10.08, 2.44, 11.19], "O42": [1.32, 8.38, 1.96], "O43": [7.51, 2.76, 0.36], "O44": [10.53, 8.48, 10.68], "O46": [10.63, 8.38, 6.76], "O49": [1.64, 10.45, 5.94], "O55": [11.17, 0.26, 6.34], "O58": [1.61, 8.69, 8.36], "O59": [6.39, 3.39, 9.31], "O60": [-1.27, 5.5, 9.65], "Y64": [11.24, 4.11, 8.01], "Y65": [1.33, 1.48, 7.17], "Y69": [3.68, 4.28, 2.07], "Y71": [9.23, 0.95, 7.44], "Y73": [3.03, 11.11, 10.17], "Y75": [2.81, 2.75, 10.26], "Y82": [1.85, 9.74, 3.86], "Y83": [8.42, 10.6, 10.28], "Y85": [9.14, 7.11, 0.25], "Y88": [11.47, 0.86, 10.31], "Y90": [5.51, 5.11, 10.43], "Y94": [2.92, 6.36, 8.54], "Y96": [0.22, 10.28, 7.66], "Y97": [4.89, 2.99, 7.57], "Y98": [8.61, 3.76, 10.02], "Y101": [1.97, 0.84, 1.85], "Y104": [-0.02, 7.31, 9.43], "Co105": [-0.08, 7.12, 6.06]}}, {"charge": "0", "unpaired_electrons": 4, "carriers": "on or beside the defect", "lowest_of_the_charges_tried_at_fermi_levels": "above 0.32 eV and below 1.66 eV", "formation_energy_in_r2scan_ev": 6.7, "bonds_of_the_added_Co": "O at 1.86, O at 1.90, O at 1.91, O at 1.93 Å", "atoms_with_most_spin": [{"atom": "Co105", "spin": 3.16}, {"atom": "O25", "spin": 0.22, "from_the_added_atom_angstrom": 1.9, "bonds": "Co at 1.86, Y at 2.33, Y at 2.33, Y at 2.42 Å"}, {"atom": "O46", "spin": 0.2, "from_the_added_atom_angstrom": 1.9, "bonds": "Co at 1.91, Y at 2.30, Y at 2.40, Y at 2.59 Å"}, {"atom": "O22", "spin": 0.19, "from_the_added_atom_angstrom": 1.9, "bonds": "Co at 1.90, Y at 2.30, Y at 2.32, Y at 2.39 Å"}], "other_minima": [{"uncorrected_energy_over_this_in_hse06_ev": 0.62, "unpaired_electrons": 2}], "unpaired_electrons_tried_in_either_method": [0, 2, 4], "starts": {"HSE06": 2, "r²SCAN": 18}, "largest_force_ev_per_angstrom": 0.022, "relaxed_positions_of_atoms_that_moved_over_0.15_angstrom": {"O9": [3.53, 4.21, 8.77], "O10": [5.12, 6.77, 9.04], "O14": [9.46, 3.03, 8.19], "O15": [1.21, 4.82, 2.72], "O20": [0.23, 3.56, 6.16], "O21": [3.98, 3.88, 11.52], "O22": [0.72, 6.28, 7.55], "O23": [4.29, 1.35, 9.05], "O25": [1.16, 7.56, 4.69], "O27": [5.66, 4.72, 6.68], "O28": [10.49, 6.12, 4.7], "O34": [0.82, 2.9, 9.06], "O35": [1.45, 0.3, 8.84], "O42": [1.32, 8.41, 1.91], "O44": [10.44, 8.63, 10.65], "O46": [10.7, 8.45, 7.01], "O49": [1.62, 10.4, 5.92], "O50": [4.63, 11.16, 6.1], "O55": [11.22, 0.4, 6.34], "O58": [1.73, 9.17, 8.62], "O59": [6.38, 3.37, 9.31], "O60": [-1.34, 5.74, 9.72], "Y64": [11.17, 4.33, 8.08], "Y65": [1.25, 1.75, 7.22], "Y72": [6.05, 11.01, 7.79], "Y82": [1.86, 9.71, 3.85], "Y90": [5.46, 5.07, 10.46], "Y94": [2.9, 6.25, 8.53], "Y96": [0.24, 10.44, 7.66], "Y97": [4.91, 2.96, 7.56], "Y104": [-0.03, 7.53, 9.36], "Co105": [-0.05, 7.19, 6.07]}}, {"charge": "−1", "unpaired_electrons": 3, "carriers": "on or beside the defect", "lowest_of_the_charges_tried_at_fermi_levels": "above 1.66 eV and below 4.22 eV", "formation_energy_in_r2scan_ev": 7.96, "correction_included_in_hse06_ev": 0.17, "bonds_of_the_added_Co": "O at 1.98, O at 2.01, O at 2.06, O at 2.08 Å", "atoms_with_most_spin": [{"atom": "Co105", "spin": 2.74}], "unpaired_electrons_tried_in_either_method": [1, 3], "starts": {"HSE06": 1, "r²SCAN": 16}, "largest_force_ev_per_angstrom": 0.015, "relaxed_positions_of_atoms_that_moved_over_0.15_angstrom": {"O9": [3.55, 4.21, 8.78], "O10": [5.15, 6.78, 9.04], "O14": [9.45, 3.05, 8.19], "O20": [0.22, 3.57, 6.16], "O21": [3.95, 3.9, 11.52], "O23": [4.3, 1.36, 9.05], "O25": [1.19, 7.57, 4.59], "O27": [5.66, 4.73, 6.68], "O33": [4.53, 9.97, 8.89], "O34": [0.82, 2.94, 9.06], "O35": [1.46, 0.35, 8.87], "O46": [10.65, 8.54, 7.18], "O49": [1.63, 10.4, 5.92], "O50": [4.64, 11.18, 6.11], "O55": [11.22, 0.42, 6.34], "O58": [1.77, 9.25, 8.65], "O59": [6.38, 3.38, 9.31], "O60": [-1.38, 5.77, 9.73], "Y64": [11.17, 4.37, 8.08], "Y65": [1.23, 1.78, 7.23], "Y72": [6.08, 11.0, 7.79], "Y82": [1.85, 9.69, 3.85], "Y87": [3.31, 6.79, 4.61], "Y90": [5.45, 5.08, 10.45], "Y94": [2.87, 6.24, 8.53], "Y96": [0.25, 10.46, 7.67], "Y97": [4.92, 2.97, 7.56], "Y104": [-0.06, 7.56, 9.32], "Co105": [-0.06, 7.18, 6.07]}}, {"charge": "−2", "unpaired_electrons": 2, "carriers": "on or beside the defect", "lowest_of_the_charges_tried_at_fermi_levels": "above 4.22 eV", "formation_energy_in_r2scan_ev": 11.1, "correction_included_in_hse06_ev": 0.56, "bonds_of_the_added_Co": "O at 1.96, O at 1.98, O at 2.14 Å", "atoms_with_most_spin": [{"atom": "Co105", "spin": 2.12}], "other_minima": [{"uncorrected_energy_over_this_in_hse06_ev": 0.37, "unpaired_electrons": 2}, {"uncorrected_energy_over_this_in_hse06_ev": 0.68, "unpaired_electrons": 4, "carriers": "some trapped elsewhere in the film"}], "unpaired_electrons_tried_in_either_method": [0, 2, 4], "starts": {"HSE06": 3, "r²SCAN": 18}, "largest_force_ev_per_angstrom": 0.01, "relaxed_positions_of_atoms_that_moved_over_0.15_angstrom": {"O25": [1.23, 7.48, 4.44], "O28": [10.46, 5.89, 4.36], "O31": [1.96, 6.98, 10.2], "O35": [1.63, 0.7, 8.96], "O46": [10.47, 8.98, 7.5], "O49": [1.58, 10.34, 5.84], "O50": [4.62, 11.12, 6.06], "O55": [11.35, 0.69, 6.36], "O58": [1.74, 9.5, 8.64], "O60": [-1.34, 6.1, 9.75], "Y83": [8.74, 10.4, 10.18], "Y85": [9.33, 7.01, -0.01], "Y96": [0.27, 10.69, 7.6], "Y98": [8.34, 3.54, 10.05], "Y104": [0.05, 7.82, 9.16], "Co105": [0.55, 6.18, 5.77]}}]}